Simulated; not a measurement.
{"formula": "BaAgScSeS2", "space_group": "Cmcm", "property": "band gap", "method": {"name": "HSE06, without phonons or spin–orbit coupling, but for the values that name the coupling", "program": "dft", "known_error": "In our tests on 80 compounds of Cu or Ag, HSE06 missed the measured gap by 0.35 eV on average, and was usually too narrow."}, "notes": ["Coordinates of k are in the reciprocal axes of the conventional cell."], "structure": {"cell": {"a": 4.047, "b": 13.87, "c": 10.27}, "sites": [["Ag", "4c", 0, 0.463, 0.25], ["Ba", "4c", 0, 0.7563, 0.25], ["Sc", "4a", 0, 0, 0], ["Se", "4c", 0, 0.0794, 0.25], ["S", "8f", 0, 0.3743, 0.0427]], "relaxed_in": "r²SCAN", "starting_structure": "a calculated one from the Open Quantum Materials Database"}, "values": {"band_gap_eV": 1.96, "gap_type": "indirect", "valence_top_at": "Γ", "conduction_bottom_at": "zone-boundary point k = (0, 1, 0)", "least_direct_gap_eV": 2.09, "least_direct_gap_at": "zone-boundary point k = (0, 1, 0)", "band_gap_with_spin_orbit_eV": 1.92}, "ground_state": {"method": "r²SCAN", "program": "dft", "energy_above_hull_meV_per_atom": 94, "band_gap_eV": 1.39, "magnetic_order": "none"}, "notes_on_the_results": {"notes": ["The gap with spin–orbit coupling is HSE06's, less the 0.04 eV that the coupling takes from the gap in r²SCAN on this structure."]}, "run_times": {"this_property": ["HSE06 single point with band energies (12 atoms, 81 k-points, bands at 4 k-points): 35 s on 16 vCPUs (AMD EPYC).", "r²SCAN+SOC single point with band energies (12 atoms, 48 k-points, with a search for the band edges over many further k-points): 15 s on 16 vCPUs (AMD EPYC).", "Together these used 13 vCPU-minutes.", "Of these, the runs added for a study of the band edges with spin–orbit coupling (methods run: r²SCAN+SOC) used 4.0 vCPU-minutes.", "A calculation may also rest on runs that weren't added for it."]}}